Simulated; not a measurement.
{"formula": "Zr10CoSb5", "space_group": "I422", "property": "electric field gradients and quadrupole couplings", "method": {"name": "r²SCAN", "program": "dft", "known_error": "In our tests on 74 crystals, none a known magnet or with a U, 83 quadrupole couplings lay typically 10% from the measured ones, but small ones can be far off, and in four salts with nearly degenerate d orbitals Fe's Mössbauer splittings were mostly 1.6 to 3 times too large."}, "notes": ["The gradients are for atoms at rest. Vzz is the tensor's principal value of largest size. A coupling is the size of eQVzz/h, for the isotope's tabulated quadrupole moment Q (Stone, IAEA, INDC(NDS)-0833, 2021). A site's number counts its element's sites in the structure's order.", "Spin–orbit coupling is left out, which can move the gradients at and beside Sb. In our tests it moved some heavy elements' by next to nothing, and Bi's in Bi₂Se₃ by over half.", "The gradients are those of the magnetic state, whose order, uneven filling of the orbitals or slight distortion can give a site a gradient or an asymmetry that the structure's symmetry forbids. Where it makes a site's atoms differ, the largest is given. An NQR line leaves out the hyperfine field of that order, which would split it.", "The remaining notes are on the crystal's structure and ground state.", "r²SCAN can give a metal moments that are too large, or that the real one lacks, and can choose the wrong order."], "caution": "Some of these results are doubtful; see the notes after them.", "values": {"sites": {"Zr1": {"Vzz_1e21_V_per_m2": 4.37, "asymmetry": 0.18, "isotope": "91Zr", "quadrupole_coupling_size_MHz": 18.6, "highest_NQR_line_MHz": 5.55}, "Zr2": {"Vzz_1e21_V_per_m2": -4.98, "asymmetry": 0.43, "isotope": "91Zr", "quadrupole_coupling_size_MHz": 21.2, "highest_NQR_line_MHz": 6.15}, "Co": {"Vzz_1e21_V_per_m2": 3.9, "asymmetry": 0.0, "isotope": "59Co", "quadrupole_coupling_size_MHz": 39.6, "highest_NQR_line_MHz": 8.5}, "Sb1": {"Vzz_1e21_V_per_m2": 6.12, "asymmetry": 0.0, "Vzz_axis": "along c (towards a neighbouring Co)", "isotope": "121Sb", "quadrupole_coupling_size_MHz": 80.4, "highest_NQR_line_MHz": 24.1}, "Sb2": {"Vzz_1e21_V_per_m2": 12.2, "asymmetry": 0.9, "Vzz_axis": "at 62° to its shortest bond (to Zr)", "isotope": "121Sb", "quadrupole_coupling_size_MHz": 161, "highest_NQR_line_MHz": 43.2}}}, "structure": {"cell": {"a": 11.146, "c": 5.564}, "sites": [["Zr", "4c", 0, 0.5, 0], ["Zr", "16k", 0.0762, 0.2146, 0.7578], ["Co", "2a", 0, 0, 0], ["Sb", "2b", 0, 0, 0.5], ["Sb", "8j", 0.3368, 0.8368, 0.25]], "relaxed_in": "r²SCAN", "starting_structure": "a guess, made by putting other elements into a structure that a learned potential had relaxed, and scaling its cell"}, "ground_state": {"method": "r²SCAN", "program": "dft", "energy_above_hull_meV_per_atom": 0, "magnetic_order": "ferromagnetic"}, "notes_on_the_results": {"notes": ["By Löwdin's projections, Sb1's p orbital along the axis of Vzz holds 1.24 electrons, and the two across it 1.24 each on average; Sb2's p orbital along the axis of Vzz holds 1.22 electrons, and the two across it 1.26 each on average. These counts move charge from anions to cations, so they compare only between sites with like neighbours, and to about 0.03 electron. In our tests an imbalance of under 0.2 electron followed the gradient poorly.", "At Zr1, Zr2 and Co, a coarser mesh of k-points may change the gradient by up to a quarter, or by 0.04 × 10²¹ V/m² where it is small.", "Where the asymmetry is near 1, Vzz's sign and axis say little."]}, "run_times": {"this_property": ["r²SCAN single point with electric field gradients, 2 runs (16 atoms, spin-polarised): 1.9 min (648 k-points) and 3.3 min (320 k-points) on 16 vCPUs.", "r²SCAN single point (16 atoms, 768 k-points, spin-polarised): 2.5 min on 16 vCPUs (AMD EPYC).", "Together these used 2.1 vCPU-hours."]}}